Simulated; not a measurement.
{"formula": "AuIrF6", "space_group": "P-1", "property": "electric field gradients and quadrupole couplings", "method": {"name": "r²SCAN", "program": "dft", "known_error": "These runs use the DFT code's usual PAW data, as the ground state did."}, "notes": ["The gradients are for atoms at rest. Vzz is the tensor's principal value of largest size. A coupling is the size of eQVzz/h, for the isotope's tabulated quadrupole moment Q (Stone, IAEA, INDC(NDS)-0833, 2021). A site's number counts its element's sites in the structure's order.", "Spin–orbit coupling is left out, which can move the gradients at and beside Au and Ir. In our tests it moved some heavy elements' by next to nothing, and Bi's in Bi₂Se₃ by over half.", "The gradients are those of the magnetic state, whose order, uneven filling of the orbitals or slight distortion can give a site a gradient or an asymmetry that the structure's symmetry forbids. Where it makes a site's atoms differ, the largest is given. An NQR line leaves out the hyperfine field of that order, which would split it.", "The gradient at Ir depends on how its open d shell is filled, which spin–orbit coupling, left out here, can change. In our tests on four salts of Fe with nearly degenerate d orbitals, the splittings were mostly 1.6 to 3 times too large.", "The remaining notes are on the crystal's structure and ground state.", "The magnetic orders were compared without spin–orbit coupling, which is strong on Ir, and can change which is lowest.", "r²SCAN can choose the wrong magnetic order, or give one to a crystal that really has none."], "caution": "Some of these results are doubtful; see the notes after them.", "values": {"sites": {"Au": {"Vzz_1e21_V_per_m2": -17.3, "asymmetry": 0.42, "Vzz_axis": "at 79° to its shortest bond (to F)", "isotope": "197Au", "quadrupole_coupling_size_MHz": 229, "highest_NQR_line_MHz": 118}, "Ir": {"Vzz_1e21_V_per_m2": -27.3, "asymmetry": 0.82, "isotope": "191Ir", "quadrupole_coupling_size_MHz": 539, "highest_NQR_line_MHz": 298}, "F1": {"Vzz_1e21_V_per_m2": 16.4, "asymmetry": 0.5}, "F2": {"Vzz_1e21_V_per_m2": 18.2, "asymmetry": 0.22}, "F3": {"Vzz_1e21_V_per_m2": 17.5, "asymmetry": 0.68}}}, "structure": {"cell": {"a": 5.052, "b": 4.972, "c": 5.492, "alpha": 106.83, "beta": 93.1, "gamma": 117.76}, "sites": [["Au", "1a", 0, 0, 0], ["Ir", "1f", 0.5, 0, 0.5], ["F", "2i", 0.14, 0.6125, 0.2839], ["F", "2i", 0.256, 0.1356, 0.7032], ["F", "2i", 0.4382, 0.1946, 0.2529]], "relaxed_in": "r²SCAN", "starting_structure": "a calculated one from the Alexandria database"}, "ground_state": {"method": "r²SCAN", "program": "dft", "energy_above_hull_meV_per_atom": 31, "magnetic_order": "ferromagnetic"}, "notes_on_the_results": {"notes": ["By Löwdin's projections in the DFT code, Au's d orbitals hold 9.35 electrons, and dxy + dx²−y² − (dxz + dyz)/2 − dz² is −0.46, with z along the axis of Vzz. These counts move charge from anions to cations, so they compare only between sites with like neighbours, and to about 0.03 electron. A positive imbalance makes Vzz more positive, but uneven p orbitals, which aren't counted, often outweigh it.", "The gradient at Au is less sure than the known error says. Those of linear gold(I) were 11 to 38% too small, and those of square-planar gold(III) up to 1.9 mm/s off, most of all where the measured one is near zero.", "The gradient at Ir is less sure than the known error says.", "Where the asymmetry is near 1, Vzz's sign and axis say little.", "The remaining notes are on the crystal's structure and ground state.", "Without a U, the gap in r²SCAN of a compound with moments on an open d shell can be several times too narrow.", "We don't give the band gap with spin–orbit coupling, which is in doubt."]}, "run_times": {"this_property": ["r²SCAN single point with electric field gradients (8 atoms, 384 k-points, spin-polarised): 2.2 min on 4 vCPUs (Intel Xeon).", "r²SCAN single point (8 atoms, 384 k-points, spin-polarised): 27 s on 16 vCPUs (AMD EPYC).", "Together these used 16 vCPU-minutes."]}}